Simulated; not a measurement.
{"material": "amorphous H₅₀Si₃₀N₂₀ at 1.970 g/cm³", "nominal_atomic_percent": {"H": 50.0, "N": 20.0, "Si": 30.0}, "how_its_cells_were_made": "Learned potentials (NEPs) cooled 6 melts of about 153 atoms (starting temperature 3000 to 3300 K) at 6.6 to 29 K/ps, at the stated density. Of several coolings of each, the amorphous one of lowest energy was annealed by the learned potential PET-MAD. The amorphous ones were 6 from the NEP fitted to PBEsol. VASP, in r²SCAN+rVV10 without spin, then relaxed each glass's atoms at 0 K. Springs hindered gas molecules from forming while it was hot. The density is an input. So fast a quench leaves far more dangling bonds than a real film has, and the composition may really crystallise or unmix.", "remarks": ["Some of these results are doubtful; see the notes after them."], "cell": "Number 3 of 4. One cell's values scatter about the glass's.", "atoms_in_the_cell": {"H": 76, "N": 30, "Si": 46}, "structure": {"method": "A learned potential's quench, last relaxed in r²SCAN+rVV10 by our DFT code.", "cubic_cell_side_angstrom": 11.467, "positions_angstrom": {"H": [[10.38, 5.68, 10.65], [2.93, 9.63, 11.37], [6.46, 10.34, 5.85], [8.81, 1.73, 6.52], [7.31, 10.34, 7.85], [4.81, 10.94, 0.61], [9.82, 7.05, 8.23], [0.72, 7.13, 10.81], [1.6, 8.93, 1.83], [2.15, 7.98, 6.76], [0.66, 10.0, 5.05], [9.52, 0.59, 8.8], [8.38, 5.56, 3.93], [0.43, 10.76, 3.32], [1.17, 4.61, 5.26], [0.52, 6.6, 5.53], [3.82, 2.29, 0.36], [2.28, 10.68, 8.97], [2.82, 5.92, 5.69], [9.2, 7.62, 3.75], [9.45, 8.93, 5.69], [7.26, 11.08, 3.33], [3.98, 0.73, 9.84], [10.82, 1.24, 10.93], [1.97, 11.39, 1.54], [8.03, 10.48, 10.08], [3.03, 2.88, 9.54], [8.1, 4.47, 5.56], [6.89, 0.73, 6.02], [4.86, 0.05, 2.88], [9.83, 6.04, 6.0], [1.49, 1.48, 9.03], [11.35, 10.53, 0.95], [2.78, 3.11, 4.26], [11.27, 8.26, 3.34], [5.65, 2.95, 9.08], [2.96, 7.11, 11.33], [3.03, 4.2, 1.62], [7.6, 1.94, 8.19], [0.65, 6.18, 8.73], [6.13, 1.52, 0.16], [0.41, 5.19, 0.99], [4.76, 5.69, 0.45], [0.8, 2.57, 7.21], [7.54, 9.26, 4.24], [1.13, 6.61, 2.18], [8.5, 10.83, 6.08], [10.85, 5.58, 4.02], [9.3, 7.29, 10.33], [2.77, 4.87, 10.76], [2.93, 6.27, 7.94], [7.63, 3.4, 10.64], [2.48, 1.96, 2.32], [0.73, 9.46, 10.55], [10.09, 2.5, 8.97], [10.07, 3.43, 6.76], [4.89, 3.06, 2.33], [6.28, 0.54, 9.27], [8.27, 1.09, 10.56], [3.74, 4.08, 5.8], [9.48, 10.02, 2.36], [3.46, 2.23, 7.46], [1.26, 0.1, 10.92], [11.24, 8.09, 6.73], [0.99, 4.05, 2.93], [5.41, 4.01, 11.2], [10.6, 8.37, 0.94], [3.99, 8.97, 2.65], [2.28, 8.15, 9.24], [6.19, 9.59, 2.48], [4.12, 6.15, 2.59], [2.58, 0.21, 3.63], [7.17, 10.86, 0.53], [9.5, 10.26, 11.43], [4.24, 4.47, 8.78], [1.53, 4.58, 7.26]], "N": [[9.96, 3.44, 0.46], [0.3, 2.25, 4.7], [4.43, 1.29, 5.16], [2.26, 7.94, 4.15], [9.42, 0.86, 4.13], [4.08, 10.02, 4.98], [8.32, 1.42, 1.67], [10.89, 0.29, 6.61], [8.03, 8.3, 1.0], [7.29, 8.16, 9.16], [7.38, 5.93, 11.31], [4.88, 6.93, 9.51], [6.8, 2.13, 3.88], [5.01, 7.45, 4.59], [9.47, 5.86, 1.73], [7.23, 3.91, 1.69], [4.98, 9.78, 9.69], [5.32, 5.81, 6.85], [4.52, 11.28, 7.42], [5.27, 8.53, 7.18], [6.04, 3.12, 6.47], [9.79, 9.63, 8.36], [1.31, 2.91, 0.08], [7.51, 7.13, 5.78], [5.13, 8.31, 0.5], [1.96, 0.45, 6.3], [5.73, 4.73, 4.15], [6.63, 6.85, 2.4], [11.31, 1.47, 2.01], [9.64, 3.41, 3.14]], "Si": [[7.99, 6.75, 9.9], [5.82, 7.28, 6.11], [4.96, 11.38, 9.07], [6.82, 4.3, 0.03], [6.07, 1.78, 5.41], [4.41, 9.73, 11.33], [0.56, 11.35, 1.97], [3.83, 8.6, 4.07], [0.72, 4.72, 8.49], [0.63, 1.51, 6.21], [6.72, 3.13, 8.07], [2.0, 3.74, 10.17], [1.19, 0.09, 9.45], [1.15, 7.94, 2.83], [10.57, 2.0, 3.5], [0.98, 10.4, 6.46], [3.54, 1.0, 6.65], [3.97, 0.04, 4.06], [5.17, 4.44, 5.8], [4.3, 5.85, 8.28], [10.61, 11.16, 8.33], [10.76, 8.2, 8.11], [7.97, 6.59, 1.33], [5.11, 10.05, 6.37], [2.7, 2.83, 1.16], [10.48, 5.1, 0.53], [9.33, 0.55, 5.82], [8.44, 8.26, 4.84], [5.37, 6.25, 3.39], [8.41, 5.72, 6.29], [9.43, 9.28, 1.07], [5.59, 8.38, 8.89], [4.42, 6.92, 11.21], [8.14, 4.98, 8.41], [6.42, 8.42, 1.63], [11.22, 2.25, 0.45], [7.91, 0.93, 3.27], [1.91, 7.08, 5.6], [1.38, 3.56, 4.27], [8.77, 3.08, 1.67], [6.15, 3.46, 3.0], [8.13, 9.66, 8.88], [7.45, 0.83, 0.29], [10.1, 3.78, 8.22], [9.64, 5.14, 3.32], [0.91, 8.19, 9.79]]}}, "density": {"method": "It's an input.", "g_per_cm3": 1.97}, "pressure": {"method": "The static pressure at that density, in r²SCAN+rVV10 by our DFT code.", "known_error": "It was within 1.5 GPa of VASP's in 19 films. It depends on the quench, and isn't a prediction of a deposited film's stress.", "gpa": 3.4}, "thermal_conductivity": {"method": "Calculated by the harmonic theory of Allen and Feldman, in r²SCAN+rVV10 without spin, by our plane-wave PAW DFT code. That relaxed the cell's atoms again at its volume, to 0.003 eV/Å, and found its force constants by perturbation theory, at 500 eV and the k-point (¼, ¼, ¼). They were interpolated to 4×4×4 wavevectors, with the long-ranged forces of the Born charges. A mode's diffusivity sums its couplings to the others by the heat flux, and we gave that sum's delta function a Gaussian's standard deviation of 1.6 meV, which is four spacings of the lower half of the modes. The modes have Bose–Einstein statistics, and the structure is frozen at every temperature. Anharmonicity, the long free paths of sound waves, any electrons' heat and a film's interfaces are left out.", "known_error": "It failed its check, and can read far too low. For 17 films of silicon nitride, silicon and carbon at room temperature, it gave a median 0.7 of the measured value, and 0.4 to 1.0 for eight in ten. It told them apart no better than one constant does. Hydrogenated silicon came out at a third of the measured value, and a bulk diamond-like carbon at under a tenth. Three carbon films read 0.8 to 1.5 at room temperature, and 0.4 to 0.9 at 100 K.", "at_300_k_w_per_m_k": 0.557, "along_x_y_and_z_at_300_k_w_per_m_k": [0.484, 0.596, 0.59], "by_temperature_w_per_m_k": {"100 K": 0.283, "150 K": 0.38, "200 K": 0.45, "250 K": 0.508, "300 K": 0.557, "400 K": 0.63, "500 K": 0.68, "600 K": 0.713}}, "dielectric_response": {"method": "Perturbation theory in r²SCAN+rVV10 by our DFT code, on a shifted 2×2×2 mesh, with the ions' part from the harmonic modes at Γ. One soft mode can dominate that part in a cell.", "known_error": "These weren't checked against measurements, and defect levels in a quenched cell's gap can inflate them. In 16 cells the electronic constant was a median 7% above that of a method in VASP, and the static one 11%.", "electronic_dielectric_constant": 3.84, "static_dielectric_constant": 5.81, "mean_born_charges_e": {"H": -0.44, "N": -2.41, "Si": 2.31}}, "notes_on_the_results": {"remarks": ["At this density 2 of the 6 melts ended with a large hole, or with no network that runs through the cell in all three directions, and are left out.", "The cells together hold free molecules, which a real film might lose: 4 H6Si2."]}, "run_times": ["r²SCAN+rVV10 relaxation, perturbation theory with a field and Allen–Feldman sums in our DFT code (152 atoms): 1,677 s on 16 vCPUs (AMD EPYC)."]}